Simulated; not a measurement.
{"formula": "PuSbOS2", "space_group": "P2_1/m", "property": "band gap", "method": {"name": "HSE06, without phonons or spin–orbit coupling", "program": "dft", "known_error": "In our tests HSE06 left no gap in two magnets that are measured to have one of about 1 eV or more."}, "notes": ["The calculation keeps the crystal's symmetry, so it could miss a gap that needs orbitals or charges to order, or atoms to pair.", "The remaining notes are on the crystal's structure and ground state.", "A partly filled 5f shell has several states in r²SCAN, and a calculation can end in one that is up to 0.1 eV per atom above the lowest, with another gap and another ranking of the magnetic orders. An order of the 5f electrons can distort a crystal far more here than it really does: in our tests it strained a cubic one by 3.5%.", "r²SCAN puts the filled 5f levels of plutonium too high and the empty ones too low, which can close a gap, and then makes its magnetic order unreliable.", "r²SCAN+rVV10 can give a metal moments that are too large, or that the real one lacks, and can choose the wrong order."], "caution": "The crystal's structure or ground state is in some doubt; see the notes after the results.", "structure": {"cell": {"a": 3.923, "b": 4.004, "c": 12.628, "beta": 97.25}, "sites": [["Pu", "2e", 0.1956, 0.25, 0.4011], ["Sb", "2e", 0.3201, 0.25, 0.884], ["O", "2e", 0.7421, 0.25, 0.5004], ["S", "2e", 0.093, 0.25, 0.1361], ["S", "2e", 0.3356, 0.25, 0.6924]], "relaxed_in": "r²SCAN+rVV10", "starting_structure": "a calculated one from the Alexandria database"}, "values": {"band_gap_eV": 0.0}, "ground_state": {"method": "r²SCAN+rVV10", "program": "dft", "energy_above_hull_meV_per_atom": 21, "band_gap_eV": 0.0, "band_gap_with_spin_orbit_eV": 0.0, "magnetic_order": "ferromagnetic", "kind_of_order_is_decided_in_this_method": false}, "notes_on_the_results": {"notes": ["Neither spin has a gap at the Fermi level in HSE06.", "The remaining notes are on the crystal's structure and ground state.", "The crystal's relaxation began in space group P4/nmm with 10 atoms in the primitive cell, and didn't keep that symmetry.", "The ground state's moments on plutonium are the spins alone, without the orbital moments that spin–orbit coupling brings. The real moments on plutonium, and their order, may be quite different, or they may vanish.", "The magnetic order is undecided, since an order that lay near or below parallel spins in rougher runs has no final run on this structure.", "Spin–orbit coupling takes the ground state's density of states at the Fermi level from 0.48 to 0.65 per eV per atom. So large a change may come from a sharp peak, and is then unreliable."]}, "run_times": {"this_property": ["HSE06 single point with band energies, 2 runs (10 atoms, 98 k-points, bands at 12 k-points, spin-polarised): 24 to 46 min each on 16 vCPUs (Intel Xeon).", "PBEsol+U single point, 3 runs (10 atoms, 12 k-points, spin-polarised): 20 to 28 s each on 4 vCPUs (Intel Xeon), summing to 70 s.", "PBEsol+U search for the lowest filling of the orbitals (10 atoms, 12 k-points, spin-polarised, light settings): 91 s on 4 vCPUs (Intel Xeon).", "Together these used 19 vCPU-hours."]}}